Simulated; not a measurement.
{"formula": "Rb4CaF6", "space_group": "R-3c", "property": "relaxed structure and formation energy", "method": {"name": "r²SCAN", "program": "dft", "known_error": "On oxides and halides in our tests, it missed measured formation enthalpies by 0.07 eV per atom and volumes by 1% on average. Its competing phases and elements may have used any of our builds. Put on one zero, their energies agreed within 0.13 meV per atom in nine of ten, but about one magnetic run in fifty ended in another state."}, "notes": ["A learned potential took the relaxation's first steps, and DFT finished it. No distortion of lower symmetry was looked for, except any that an order of spins or orbitals brings, so the crystal may be unstable against one.", "The hull is built from a list of measured and predicted phases of these elements, in the same method. Most of those were relaxed by a learned potential and then loosely by DFT, which in a few left the potential's cell as it was.", "A label such as Rb1 counts that element's sites, in the structure's order.", "The formation energy is relative to bcc Rb, fcc Ca and F₂ molecules.", "Our list of phases has no other structure of this formula, so none was compared.", "The gap of a halide in r²SCAN is typically 25 to 35% too narrow, by our tests."], "values": {"formation_energy_eV_per_atom": -3.238, "energy_above_hull_meV_per_atom": 18, "cohesive_energy_eV_per_atom": 4.18, "band_gap_eV": 6.72, "gap_is_direct": true, "least_direct_gap_eV": 6.72, "density_g_per_cm3": 3.69, "volume_Å3_per_atom": 20.28, "magnetic_order": "none", "dimensions_of_bonding": 3, "is_polar": false, "nearest_neighbours_Å": {"Ca–F": 2.25, "Rb–F": 2.74}, "neighbours": {"Rb1": "6 F at 2.74 Å [distorted RbF₆ trigonal prism]", "Rb2": "8 F (4 at 2.90, 2 at 2.92 and 2 at 3.07 Å)", "Ca": "6 F at 2.25 Å [CaF₆ octahedron]", "F": "1 Ca at 2.25 Å and 5 Rb at 2.74 to 3.07 Å"}, "shortest_distances_of_other_pairs_Å": {"Rb–Ca": 3.36, "Rb–Rb": 3.87}, "lowest_mixture_of_other_formulas": [{"formula": "RbF", "space_group": "Fm-3m", "share_of_atoms": 0.545, "formation_energy_eV_per_atom": -2.87, "structure_is_from": "the Materials Project"}, {"formula": "RbCaF3", "space_group": "Pm-3m", "share_of_atoms": 0.455, "formation_energy_eV_per_atom": -3.72, "structure_is_from": "the Materials Project"}], "energy_above_that_mixture_meV_per_atom": 18}, "structure": {"cell": {"a": 10.722, "c": 13.441}, "sites": [["Rb", "6a", 0, 0, 0.25], ["Rb", "18e", 0.3607, 0, 0.25], ["Ca", "6b", 0, 0, 0], ["F", "36f", 0.0234, 0.181, 0.4022]], "relaxed_in": "r²SCAN", "before_relaxation": {"source": "a calculated one from the Alexandria database", "space_group": "R-3c", "cell": {"a": 10.951, "c": 13.611}, "sites": [["Rb", "6a", 0, 0, 0.25], ["Rb", "18e", 0.3585, 0, 0.25], ["Ca", "6b", 0, 0, 0], ["F", "36f", 0.0245, 0.18, 0.4019]]}}, "notes_on_the_results": {"notes": ["The relaxed crystal is itself among the listed phases, one from Alexandria.", "No moments survive from a start with parallel spins.", "The band gap is direct, at Γ."]}, "run_times": {"relaxation_and_ground_state": ["The learned potential PET-MAD, first guess at the structure, which DFT may not use (22 atoms): 16 s on 4 vCPUs (AMD EPYC).", "r²SCAN single point, 2 runs (22 atoms): 25 s (3×3×3 k-mesh, spin-polarised) and 31 s (108 k-points) on 4 vCPUs (Intel Xeon).", "r²SCAN relaxation (22 atoms, 3×3×3 k-mesh, 4 steps): 13 s on 16 vCPUs (Intel Xeon).", "r²SCAN single point with band energies (22 atoms, 3×3×3 k-mesh, bands at 23 k-points): 12 s on 16 vCPUs (Intel Xeon).", "r²SCAN single point with band energies (22 atoms, 3×3×3 k-mesh, bands at 3 k-points): 13 s on 4 vCPUs (Intel Xeon).", "Together these used 12 vCPU-minutes."]}}